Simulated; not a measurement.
{"formula": "NbNi2Zn3", "space_group": "P4/mmm", "property": "relaxed structure and formation energy", "method": {"name": "r²SCAN", "program": "dft", "known_error": "On alloys and other crystals with few anions or none in our tests, it missed measured formation enthalpies by 0.05 eV per atom and volumes by 1.5% on average. Its competing phases and elements may have used any of our builds. Put on one zero, their energies agreed within 0.13 meV per atom in nine of ten, but about one magnetic run in fifty ended in another state."}, "notes": ["A learned potential took the relaxation's first steps, and DFT finished it. No distortion of lower symmetry was looked for, except any that an order of spins or orbitals brings, so the crystal may be unstable against one.", "The hull is built from a list of measured and predicted phases of these elements, in the same method. Most of those were relaxed by a learned potential and then loosely by DFT, which in a few left the potential's cell as it was.", "In our tests the cohesive energies of 22 transition metals missed by 0.4 eV per atom on average, and a compound carries its elements' errors in proportion.", "The states at the Fermi level are averaged over about 0.1 eV.", "A label such as Zn1 counts that element's sites, in the structure's order.", "The formation energy is relative to bcc Nb, ferromagnetic fcc Ni and hcp Zn.", "Our list of phases has no other structure of this formula, so none was compared."], "structure": {"cell": {"a": 2.851, "c": 9.585}, "sites": [["Nb", "1a", 0, 0, 0], ["Ni", "2g", 0, 0, 0.3526], ["Zn", "1d", 0.5, 0.5, 0.5], ["Zn", "2h", 0.5, 0.5, 0.2026]], "relaxed_in": "r²SCAN", "before_relaxation": {"source": "a calculated one from the Alexandria database", "space_group": "P4/mmm", "cell": {"a": 2.884, "c": 9.724}, "sites": [["Nb", "1a", 0, 0, 0], ["Ni", "2g", 0, 0, 0.3518], ["Zn", "1d", 0.5, 0.5, 0.5], ["Zn", "2h", 0.5, 0.5, 0.2011]]}}, "values": {"formation_energy_eV_per_atom": -0.187, "energy_above_hull_meV_per_atom": 62, "cohesive_energy_eV_per_atom": 3.55, "band_gap_eV": 0.0, "states_at_fermi_level_per_eV_per_atom": 0.5, "unenhanced_sommerfeld_coefficient_mJ_per_K2_per_mol_of_atoms": 1.17, "density_g_per_cm3": 8.66, "volume_Å3_per_atom": 12.99, "magnetic_order": "none", "dimensions_of_bonding": 3, "is_polar": false, "nearest_neighbours_Å": {"Ni–Zn": 2.46, "Nb–Zn": 2.8}, "neighbours": {"Nb": "8 Zn at 2.80 Å and 4 Nb at 2.85 Å [cuboctahedron]", "Ni": "8 Zn (4 at 2.46 and 4 at 2.48 Å) and 5 Ni (1 at 2.83 and 4 at 2.85 Å)", "Zn1": "8 Ni at 2.46 Å and 6 Zn at 2.85 Å", "Zn2": "4 Ni at 2.48 Å, 4 Nb at 2.80 Å and 5 Zn at 2.85 Å"}, "shortest_distances_of_other_pairs_Å": {"Nb–Ni": 3.38}, "lowest_mixture_of_other_formulas": [{"formula": "NbZn2", "space_group": "P6_3/mmc", "share_of_atoms": 0.4, "formation_energy_eV_per_atom": -0.232, "structure_is_from": "the Materials Project"}, {"formula": "NiZn", "space_group": "P4/mmm", "share_of_atoms": 0.333, "formation_energy_eV_per_atom": -0.254, "structure_is_from": "the Materials Project"}, {"formula": "NbNi5Zn2", "space_group": "I4/mmm", "share_of_atoms": 0.267, "formation_energy_eV_per_atom": -0.269, "structure_is_from": "Alexandria"}], "energy_above_that_mixture_meV_per_atom": 62}, "notes_on_the_results": {"notes": ["No lower state came from starting with parallel or opposed spins. The first, coarse run had moments, which died in the relaxation."]}, "run_times": {"relaxation_and_ground_state": ["The learned potential PET-OMat, first guess at the structure, which DFT may not use (6 atoms): 6 s on 4 vCPUs (Intel Xeon).", "r²SCAN single point, 13 runs: from 5 s (6 atoms, 400 k-points, light settings) to 18 s (12 atoms, 196 k-points, spin-polarised, light settings) on 4 vCPUs (AMD EPYC), summing to 2.3 min.", "r²SCAN relaxation, 2 runs (6 atoms, 486 k-points, spin-polarised, 6 steps): 11 s each on 16 vCPUs (AMD EPYC).", "r²SCAN single point with band energies (6 atoms, 588 k-points, bands at 256 k-points): 9 s on 4 vCPUs (AMD EPYC).", "Together these used 16 vCPU-minutes."]}}